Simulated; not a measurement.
{"formula": "Ba2B4Se13", "space_group": "P2_1/c", "property": "point defect", "of": {"defect": "Sb on Se's site", "site": ["Se", "4e", 0.0395, 0.1501, 0.8381]}, "method": {"name": "HSE06 supercell at one k-point, with the atoms held where r²SCAN left them after a search in PBEsol, and corrected for its size", "program": "VASP 6.6.1, with our DFT code for the band gap and the permittivities, and pydefect 0.10.1 for the correction"}, "notes": ["Charges from +1 to −1 were calculated, in a supercell of 76 atoms whose images lie 11.8 Å apart. There, at one mean-value k-point, away from Γ, VASP relaxed eleven defect structures with PBEsol, and then, with r²SCAN, the best at each charge that the defect held. A relaxation stops, often at its first step in the second functional, once it is predicted to gain under 4 meV more in the first or 8 meV in the second, and that gain is counted. One that runs out of steps may have up to 50 meV left. The size correction (after Kumagai and Oba) uses a static permittivity of 8.4 to 11.1 by axis. Of three sites it is on the one that is lowest at a charge of −1, by 0.59 and 1.00 eV in PBEsol. Its other charges were started only there, and on another site its levels may differ. Of the 13 sites that Se has, only three were calculated.", "Only the nearest neighbours are listed, so longer bonds may be left out.", "The remaining notes are on the crystal's structure and ground state.", "The gap in r²SCAN is typically 20 to 30% too narrow, by our tests."], "caution": "Some of these results are doubtful; see the notes after them.", "structure": {"cell": {"a": 12.89, "b": 11.791, "c": 13.103, "beta": 103.54}, "sites": [["Ba", "4e", 0.1028, 0.1008, 0.2197], ["Ba", "4e", 0.3624, 0.5909, 0.1081], ["B", "4e", 0.0299, 0.726, 0.0876], ["B", "4e", 0.2167, 0.2204, 0.52], ["B", "4e", 0.2368, 0.7314, 0.2948], ["B", "4e", 0.4842, 0.7269, 0.3993], ["Se", "4e", 0.0395, 0.1501, 0.8381], ["Se", "4e", 0.0864, 0.1153, 0.4878], ["Se", "4e", 0.1026, 0.6823, 0.4905], ["Se", "4e", 0.1323, 0.6254, 0.1951], ["Se", "4e", 0.1655, 0.6734, 0.8915], ["Se", "4e", 0.1849, 0.1131, 0.9844], ["Se", "4e", 0.2821, 0.2061, 0.6777], ["Se", "4e", 0.2976, 0.6422, 0.7144], ["Se", "4e", 0.3107, 0.1433, 0.433], ["Se", "4e", 0.3543, 0.621, 0.3706], ["Se", "4e", 0.419, 0.1545, 0.1857], ["Se", "4e", 0.4415, 0.6087, 0.8637], ["Se", "4e", 0.4552, 0.2255, 0.9426]], "relaxed_in": "r²SCAN", "starting_structure": "a measured one from the Crystallography Open Database"}, "values": {"host_band_gap_eV": 2.25, "stable_charges": null, "transition_levels": [{"charges": "+1/-1", "above_valence_band_eV": null, "below_conduction_band_eV": null}]}, "ground_state": {"method": "r²SCAN", "program": "our DFT code", "energy_above_hull_meV_per_atom": 0, "magnetic_order": "none"}, "notes_on_the_results": {"notes": ["VASP then ran HSE06 on two of the defect's structures and on the perfect cell, with the atoms held. Those are the states that were stable in r²SCAN or might become so, and the hybrid hasn't tested any other charge. The valence-band top is the perfect cell's highest level, moved by r²SCAN's step from its k-point to the true top, and the gap of 2.2 eV is HSE06's by our DFT code.", "As the Fermi level rises through the gap, the defect's charge seems to go from +1 to −1. (+1/−1) isn't settled: at a charge of 0, the search for a trapped hole found only one that has at most a quarter of its orbital on any one atom, and whose depth this method can't give. Such a carrier can still be a small polaron that one atom shares with its neighbours. By r²SCAN or r²SCAN+rVV10, with the self-interaction taken out, most that we examined had over two thirds of their orbital on seven atoms. Whatever that state's energy, the charges +1 and −1 cross 0.54 eV above the valence-band top and 1.71 eV below the conduction-band bottom, so the acceptor level is at least that deep. The charge of +1 may not be stable at all, since the state at a charge of 0 may lie lower.", "Counting from the valence-band top, the study from r²SCAN's energies, in the same gap, has (+1/−1) unsettled at 0.51 eV. Not all of that study's levels are settled.", "At a charge of −1, it has 1 B at 2.36 Å and 2 Se at 2.57 to 2.66 Å, where Se had 1 B at 2.07 Å and 1 Se at 2.39 Å, and lies 0.4 Å off the site, and one Se atom has moved 1.1 Å towards the defect's site. At a charge of +1, it has 1 B at 2.30 Å and 1 Se at 2.53 Å, where Se had 1 B at 2.07 Å and 1 Se at 2.39 Å, and lies 0.7 Å off the site."], "on_the_method": {"known_error": "Only two deep acceptors' levels were checked, which were 0.06 and 0.13 eV deeper than measured."}}, "run_times": {"this_property": ["Our DFT code, r²SCAN single point (76 atoms, 6 k-points): 21 s on 16 vCPUs (AMD EPYC).", "Our DFT code, HSE06 single point with band energies (76 atoms, 2 k-points, bands at 1 k-point): 45 min on 32 vCPUs (AMD EPYC).", "Our DFT code, r²SCAN single point with band energies (76 atoms, 12 k-points, bands at 4 k-points): 39 s on 16 vCPUs (AMD EPYC).", "Our DFT code, r²SCAN DFPT Γ-point phonons, permittivity and Born charges with their ground state (76 atoms, 8 k-points, further k-points of its own for the field's response): 32 min on 16 vCPUs (AMD EPYC).", "pydefect, finite-size charge corrections, 30 runs: 2 to 6 s each on 4 vCPUs (Intel Xeon), summing to 95 s.", "Its runs, timed or not, include those on the perfect crystal, and the semilocal search for the defect's structures."]}}